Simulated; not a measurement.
{"material": "amorphous Ta₈₀Hf₁₃Si₇ oxide", "nominal_atomic_percent": {"Hf": 3.82, "O": 70.59, "Si": 2.06, "Ta": 23.53}, "how_its_cells_were_made": "The learned potential PET-MAD-S 1.6 cooled 6 melts of about 102 atoms (starting temperature 4100 to 4400 K) at 89 to 96 K/ps, with its pressure corrected to DFT's, to 45% of their starting temperature, and then to 300 K in a few ps. VASP, in r²SCAN+rVV10 without spin, then relaxed each glass's atoms and volume at 0 K. Springs kept the hot anions from pairing. So fast a quench leaves more disorder than a real glass has, and the composition may really crystallise or unmix.", "cell": "Number 2 of 6. One cell's values scatter about the glass's.", "atoms_in_the_cell": {"Hf": 4, "O": 72, "Si": 2, "Ta": 24}, "structure": {"method": "A learned potential's quench, last relaxed in r²SCAN+rVV10 by our DFT code.", "cubic_cell_side_angstrom": 11.154, "positions_angstrom": {"Hf": [[0.04, 7.21, 8.48], [8.8, 0.25, 1.36], [1.43, 8.7, 0.31], [10.44, 1.89, 4.03]], "O": [[0.14, 8.86, 9.71], [6.77, 3.9, 3.05], [6.12, 3.82, 6.73], [4.09, 8.87, 8.41], [6.32, 7.78, 3.13], [0.53, 1.45, 9.54], [7.74, 3.34, 0.75], [8.39, 3.9, 6.07], [1.85, 9.4, 5.48], [0.67, 10.8, 7.69], [2.88, 0.81, 8.64], [5.51, 2.07, 1.81], [8.89, 6.32, 5.45], [10.12, 3.14, 10.78], [2.87, 1.17, 1.2], [9.6, 2.2, 2.02], [6.0, 0.23, 8.6], [3.89, 10.93, 6.51], [7.42, 9.09, 8.37], [9.48, 0.01, 3.32], [11.04, 7.53, 4.04], [2.57, 7.65, 10.31], [9.72, 3.93, 8.31], [7.58, 7.09, 10.85], [4.85, 10.47, 1.87], [6.33, 7.54, 6.12], [3.06, 4.13, 5.04], [6.58, 11.08, 3.63], [10.83, 8.38, 6.89], [2.36, 1.87, 6.32], [6.56, 10.81, 6.1], [5.54, 8.22, 0.9], [3.92, 5.65, 7.12], [8.25, 8.94, 4.67], [4.14, 10.79, 10.43], [1.29, 5.66, 2.55], [10.79, 2.97, 5.64], [11.11, 7.63, 1.2], [4.09, 3.23, 8.23], [7.06, 0.44, 0.29], [10.37, 4.83, 3.91], [2.29, 6.6, 4.95], [1.33, 3.86, 7.85], [10.21, 10.97, 0.2], [1.91, 3.18, 10.51], [5.55, 6.83, 8.62], [0.16, 5.93, 6.61], [8.58, 6.88, 2.7], [3.45, 3.83, 2.55], [7.84, 1.79, 7.85], [5.55, 1.99, 4.95], [8.26, 1.94, 4.53], [3.68, 5.38, 9.79], [9.2, 10.95, 9.01], [1.03, 2.38, 3.07], [1.52, 10.67, 10.78], [1.99, 7.32, 7.68], [4.34, 2.09, 10.57], [7.48, 5.69, 7.8], [6.55, 3.84, 9.39], [9.28, 7.03, 8.78], [0.42, 0.49, 4.94], [3.42, 0.82, 4.04], [4.03, 6.68, 2.86], [6.37, 5.41, 4.91], [5.4, 4.38, 0.62], [2.68, 8.82, 1.84], [9.03, 11.03, 6.35], [8.18, 9.46, 1.49], [4.52, 9.43, 4.2], [9.85, 4.93, 1.42], [0.38, 5.55, 9.75]], "Si": [[6.33, 3.46, 1.56], [9.35, 3.47, 1.0]], "Ta": [[0.91, 7.77, 5.61], [7.36, 7.85, 1.45], [8.14, 10.79, 4.67], [4.76, 3.87, 9.99], [5.02, 11.15, 4.84], [4.44, 8.57, 2.46], [1.68, 0.04, 6.19], [2.86, 3.56, 6.86], [7.76, 10.99, 7.78], [7.48, 7.33, 8.98], [10.99, 10.8, 9.52], [4.31, 10.7, 8.47], [5.24, 0.56, 0.62], [2.37, 1.3, 10.4], [3.51, 7.04, 8.76], [10.14, 4.76, 5.73], [7.49, 7.17, 4.64], [2.83, 5.46, 3.55], [2.8, 2.12, 2.81], [7.88, 3.63, 7.98], [6.88, 3.27, 4.85], [0.28, 3.75, 9.51], [5.78, 5.78, 6.77], [10.6, 6.36, 2.5]]}}, "density": {"method": "The volume that VASP's r²SCAN+rVV10 gave after the learned potential's quench.", "known_error": "It was 4% from the measured density (root mean square) in 45 oxide glasses and dense films.", "g_per_cm3": 7.5}, "thermal_conductivity": {"method": "Calculated by the harmonic theory of Allen and Feldman, in r²SCAN+rVV10 without spin, by our plane-wave PAW DFT code. That relaxed the cell's atoms again at its volume, to 0.003 eV/Å, and found its force constants by perturbation theory, at 500 eV and Γ. They were interpolated to 4×4×4 wavevectors, with the long-ranged forces of the Born charges. A mode's diffusivity sums its couplings to the others by the heat flux, and we gave that sum's delta function a Gaussian's standard deviation of 1.1 meV, which is four spacings of the lower half of the modes. The modes have Bose–Einstein statistics, and the structure is frozen at every temperature. Anharmonicity, the long free paths of sound waves, any electrons' heat and a film's interfaces are left out.", "known_error": "It usually reads low, and it failed its check on films. For about 55 bulk oxide glasses at room temperature, it gave a median 0.8 of the measured value, and 0.65 to 1.1 for eight in ten. About a quarter of those were measured as diffusivities, which we multiplied by our own heat capacities. For 19 oxide and nitride films the median was 0.8 too, but that range was 0.5 to 1.6, and it predicted the changes between one laboratory's films no better than assuming none. In–Zn and In–Ga–Zn oxides read 0.45 to 0.75, and no oxide of Hf or Zr could be checked. Other temperatures are nearly unchecked, and the cold values can be much lower still, as Si₃N₄'s was at 100 K.", "at_300_k_w_per_m_k": 0.685, "along_x_y_and_z_at_300_k_w_per_m_k": [0.703, 0.717, 0.635], "by_temperature_w_per_m_k": {"100 K": 0.375, "150 K": 0.494, "200 K": 0.578, "250 K": 0.639, "300 K": 0.685, "400 K": 0.747, "500 K": 0.785, "600 K": 0.809}}, "dielectric_response": {"method": "Perturbation theory in r²SCAN+rVV10 by our DFT code, on a shifted 2×2×2 mesh, with the ions' part from the harmonic modes at Γ. One soft mode can dominate that part in a cell.", "known_error": "These weren't themselves checked against measurements. In 356 oxide cells both constants were a median 2% above those of a method in VASP, whose static constant erred by about 25% against measured oxides. That one was 1.6 to 1.8 times too high for five of nine films with much La or Zr, and only 0.4 to 0.6 of the four highest measured constants, those of Nb₂O₅, SrTa₂O₆, LaLuO₃ and a bismuth borate.", "electronic_dielectric_constant": 4.21, "static_dielectric_constant": 17.4, "mean_born_charges_e": {"Hf": 5.56, "O": -2.46, "Si": 4.0, "Ta": 6.12}}, "run_times": ["r²SCAN+rVV10 relaxation, perturbation theory with a field and Allen–Feldman sums in our DFT code (102 atoms): 733 s on 16 vCPUs (AMD EPYC)."]}